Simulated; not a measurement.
{"formula": "CaPd4P3", "space_group": "P4/mmm", "property": "relaxed structure and formation energy", "method": {"name": "r²SCAN", "program": "dft", "known_error": "On compounds other than oxides and halides in our tests, it missed measured formation enthalpies by 0.06 eV per atom and volumes by 1.6% on average. Its competing phases and elements may have used any of our builds. Put on one zero, their energies agreed within 0.13 meV per atom in nine of ten, but about one magnetic run in fifty ended in another state."}, "notes": ["A learned potential took the relaxation's first steps, and DFT finished it. No distortion of lower symmetry was looked for, except any that an order of spins or orbitals brings, so the crystal may be unstable against one.", "The hull is built from a list of measured and predicted phases of these elements, in the same method. Most of those were relaxed by a learned potential and then loosely by DFT, which in a few left the potential's cell as it was.", "In our tests the cohesive energies of 22 transition metals missed by 0.4 eV per atom on average, and a compound carries its elements' errors in proportion.", "The states at the Fermi level are averaged over about 0.1 eV.", "A label such as P1 counts that element's sites, in the structure's order.", "The formation energy is relative to fcc Ca, fcc Pd (ferromagnetic in r²SCAN, unlike the real metal; the moments lower that metal by about 10 meV per Pd atom) and black P (measured enthalpies usually start from red P or else from white P, which lies higher).", "Our list of phases has no other structure of this formula, so none was compared."], "values": {"formation_energy_eV_per_atom": -0.739, "energy_above_hull_meV_per_atom": 39, "cohesive_energy_eV_per_atom": 4.32, "band_gap_eV": 0.0, "states_at_fermi_level_per_eV_per_atom": 0.5, "unenhanced_sommerfeld_coefficient_mJ_per_K2_per_mol_of_atoms": 1.17, "density_g_per_cm3": 7.18, "volume_Å3_per_atom": 16.15, "magnetic_order": "none", "dimensions_of_bonding": 3, "is_polar": false, "nearest_neighbours_Å": {"P–P": 2.18, "Pd–P": 2.44, "Ca–P": 3.11}, "neighbours": {"Ca": "8 P at 3.11 Å and 8 Pd at 3.17 Å", "Pd": "4 P (2 at 2.44 and 2 at 2.49 Å), 5 Pd (1 at 2.82 and 4 at 2.91 Å) and 2 Ca at 3.17 Å [PdP₄ tetrahedron, angles 108 to 115°]", "P1": "8 Pd at 2.49 Å", "P2": "1 P at 2.18 Å, 4 Pd at 2.44 Å and 4 Ca at 3.11 Å"}, "lowest_mixture_of_other_formulas": [{"formula": "CaPd4P2", "space_group": "Pnma", "share_of_atoms": 0.625, "formation_energy_eV_per_atom": -0.822, "structure_is_by_analogy": true}, {"formula": "PdP2", "space_group": "C2/c", "share_of_atoms": 0.214, "formation_energy_eV_per_atom": -0.497, "structure_is_from": "the Materials Project"}, {"formula": "Ca2Pd4P3", "space_group": "I-4m2", "share_of_atoms": 0.161, "formation_energy_eV_per_atom": -0.978, "structure_is_by_analogy": true}], "energy_above_that_mixture_meV_per_atom": 39}, "structure": {"cell": {"a": 4.115, "c": 7.63}, "sites": [["Ca", "1a", 0, 0, 0], ["Pd", "4i", 0, 0.5, 0.3154], ["P", "1b", 0, 0, 0.5], ["P", "2h", 0.5, 0.5, 0.1426]], "relaxed_in": "r²SCAN", "before_relaxation": {"source": "a calculated one from the Alexandria database", "space_group": "P4/mmm", "cell": {"a": 4.135, "c": 7.694}, "sites": [["Ca", "1a", 0, 0, 0], ["Pd", "4i", 0, 0.5, 0.3149], ["P", "1b", 0, 0, 0.5], ["P", "2h", 0.5, 0.5, 0.1425]]}}, "notes_on_the_results": {"notes": ["Through its 8 P, Ca shares faces with 4 Ca, edges with 4 Ca and 8 Pd, and corners with 16 Pd. Through its 4 P, Pd shares edges with 2 Ca and 5 Pd, and corners with 4 Ca and 10 Pd (Pd–P–Pd 109 to 180°).", "The relaxed crystal is itself among the listed phases, one from Alexandria.", "No lower state came from starting with parallel spins."]}, "run_times": {"relaxation_and_ground_state": ["The learned potential PET-MAD, first guess at the structure, which DFT may not use (8 atoms): 14 s on 4 vCPUs (AMD EPYC).", "r²SCAN single point, 5 runs (8 atoms): from 7 s (294 k-points, light settings) to 14 s (720 k-points) on 4 vCPUs (AMD EPYC), summing to 49 s.", "r²SCAN relaxation (8 atoms, 294 k-points, 5 steps): 18 s on 4 vCPUs (AMD EPYC).", "r²SCAN single point with band energies (8 atoms, 384 k-points, bands at 165 k-points): 13 s on 4 vCPUs (AMD EPYC).", "Together these used 6.3 vCPU-minutes."]}}